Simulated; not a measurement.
{"formula": "Ba2AuIn7", "space_group": "P-4m2", "property": "orbital make-up of the electronic states", "method": {"name": "r²SCAN, with Löwdin's projections of the states", "program": "our DFT code", "known_error": "In our tests on 61 crystals, our DFT code and VASP agreed within 0.05 eV on a centre and 1 point on a share nine times in ten, but another choice of orbitals often changes a share by 10 to 60% of itself, and typically moves a centre by 0.1 eV, or by 0.3 for an early metal's d and 0.7 for a metal's p."}, "notes": ["Our DFT code projects the states on free atoms' orbitals, made orthogonal by Löwdin's method, and our own script averages over energy, so counts and shares are approximate.", "A shell's centre is the mean energy of the middle 80% of its filled states, over all its element's atoms, and its marks are the means around their 10% and 90% points. Its count includes its share of the bonds, so a formally empty shell has one too.", "Energies are from the Fermi level, and states are counted down to −12 eV, or −17 for Ba 5p, In 5s and In 5p. A shell may have gaps between its marks, so its centre is a mean and needn't be a level. Weight in a distant band can pull a mark far out, and the centre too.", "Densities of states are of both spins, and are converged to about 5%, except beside narrow peaks and in dips. Those at the Fermi level are averaged over about 0.1 eV, so beside a steep edge they take in its tail.", "The rest of the states lies in shells that aren't named, such as most elements' outer s, or in no orbital, as between the atoms. Most metals' empty p shells aren't projected on, so their neighbours' counts and shares take in part of that weight.", "The empty d shell of Ba is projected on for the shares, and not for the counts.", "The d shell of Ba is wide enough to take in part of the neighbours' states, so its weight at the Fermi level can be too high.", "These states are calculated without spin–orbit coupling, which would split Au 5d, Ba 5p and In 5p."], "values": {"filled_shells": {"Ba 5p": {"electrons_per_atom": 6.0, "centre_eV": -14.09, "lower_mark_eV": -14.2, "upper_mark_eV": -13.9}, "Au 5d": {"electrons_per_atom": 9.7, "centre_eV": -4.33, "lower_mark_eV": -5.0, "upper_mark_eV": -3.4}, "In 5s": {"electrons_per_atom": 1.2, "centre_eV": -5.71, "lower_mark_eV": -8.4, "upper_mark_eV": -1.9}, "In 5p": {"electrons_per_atom": 2.3, "centre_eV": -2.81, "lower_mark_eV": -7.4, "upper_mark_eV": -0.5}}, "states_at_the_fermi_level_per_eV_per_atom": 0.34, "mean_states_per_eV_per_atom_in_ranges_from_the_fermi_level": {"−1.5 to 0 eV": 0.46, "−0.3 to 0 eV": 0.4, "0 to 0.3 eV": 0.39, "0 to 1.5 eV": 0.37}, "shares_at_the_fermi_level_percent": {"In 5p": 61, "Ba 5d": 21, "In 5s": 9, "Au 5d": 3, "the rest": 7}, "states_at_the_fermi_level_per_eV_per_atom_of_its_element": {"Ba 5d": 0.36, "Au 5d": 0.095, "In 5s": 0.042, "In 5p": 0.3}}, "structure": {"cell": {"a": 4.935, "c": 11.973}, "sites": [["Ba", "2g", 0, 0.5, 0.2415], ["Au", "1a", 0, 0, 0], ["In", "1b", 0.5, 0.5, 0], ["In", "1c", 0.5, 0.5, 0.5], ["In", "1d", 0, 0, 0.5], ["In", "2g", 0, 0.5, 0.6386], ["In", "2g", 0, 0.5, 0.8774]], "relaxed_in": "r²SCAN", "starting_structure": "a calculated one from the Alexandria database"}, "ground_state": {"method": "r²SCAN", "program": "our DFT code", "energy_above_hull_meV_per_atom": 35, "magnetic_order": "none"}, "notes_on_the_results": {"notes": ["Within 1.5 eV of the Fermi level the density of states, per eV and atom and averaged over about 0.1 eV, is highest (0.70) at +1.35 eV. Within 1.5 eV of the Fermi level it is lowest (0.13) at +0.60 eV.", "The remaining notes are on the crystal's structure and ground state.", "Another structure of this formula, one built by analogy with a form of Ca₂AuGa₇, in space group P4mm, lies 34 meV per atom below the crystal."]}, "run_times": {"this_property": ["Our DFT code, r²SCAN single point with density of states, 2 runs (10 atoms, 147 k-points, 1,014-point k-mesh for the density of states): 32 to 36 s each on 16 vCPUs (AMD EPYC).", "Of these, the runs added for the analysis of the shells (methods run: r²SCAN) used 8.5 vCPU-minutes.", "Of these, the runs added for the analysis of the Fermi level (methods run: r²SCAN) used 9.6 vCPU-minutes.", "A calculation may also rest on runs that weren't added for it."]}}